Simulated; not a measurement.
{"fragment": "Si2H6", "formula": "Si2H6", "covered_by": "Br*, 8 in the cell, or 6.5 a nm²", "face": "tetragonal MoSi₂(112)", "about": "Part of a network of reactions for the thermal atomic layer deposition of MoSi2 on itself. The slab was cut from the crystal at rev-vdW-DF2's lattice (a = 3.215, c = 7.867 Å), and is 8.3 Å thick, with its lowest 57% of atoms held and Si outermost. In rev-vdW-DF2 it had the lowest surface energy of 19 endings of 9 low-index faces that aren't polar, each in its smallest cell, at chemical potentials midway between those of the film's equilibria with its two neighbouring solids. In rev-vdW-DF2's tests of this slab with Cl, CO and an adatom, a finer k-mesh than the energies' moved an energy of adsorption by up to 0.02 eV (1.8%), a wider cell (where the site was the same) by 0.03 eV (2.3%), and more held layers by 0.09 eV (7.4%), where the percentages are of those energies' mean size. Its outer atoms shift off their symmetric places, in patterns that lie within 0.02 eV a cell of one another. The film is taken to be this form of the crystal, though it may grow in another, or be amorphous.", "method": "Plane-wave PAW DFT in our DFT code. rev-vdW-DF2 made the structures and vibrations, from starts that learned potentials proposed, and r²SCAN+rVV10, optB88-vdW and RPBE are single points on those structures. optB88-vdW is close kin to rev-vdW-DF2, so their agreement shows little. RPBE has no dispersion, so it binds large fragments too weakly, to the slab and to each other. A star marks what is adsorbed. Energies are electronic, with no zero-point energy unless they say so. PET-MAD ran with D3 dispersion. The slab is Mo24Si60, with its lowest 48 atoms held, in a cell of 1.24 nm² by 27.5 Å, with a dipole correction. Its k-mesh is 2×2 shifted for structures and 3×3 for energies, which are extrapolated from a Gaussian smearing of 0.2 eV. Each energy had a search for lower electronic states. rev-vdW-DF2's also tested for a magnet, and the other methods have spin only where it found one. In a bond or a structure the slab's atoms are marked (s) and the layer's (l), and z is from the slab's highest atom under the layer alone. Atoms count as bonded within 1.22 times the sum of their covalent radii plus 0.1 Å, and hollows of different stacking aren't told apart. Wavenumbers are with the slab held still, so by the reduced mass the stretch of a bond to one of its atoms is too low, by up to about half where that atom is much the lighter. The layer is held still too, so the stretch of a heavy atom's bond to one of its light atoms can be several times too low. The layer's copies are spectators, and whatever the equation names is added to them. Every structure has that same count, which stay whole on the slab but are arranged anew, and its energy is taken against the layer alone, as its own search arranged it, which needn't be the lowest way. What is added can squeeze the spectators into the rest of a small cell, which can cost more than on a wide face at this coverage. Only a metal atom that is added, bare or in a complex, may bond to spectators, and not if one of its ligands is their like. Any other bond to one counts as another species, and so as another step. Whether such a layer would form, or last at a process's temperature, isn't tested here.", "the_layer_alone_in_rev-vdW-DF2": {"copies_by_their_bonds": {"Br to 1 Si": 6, "Br to 1 Mo and 1 Si": 2}, "it_rebuilds_the_face": "It moves atoms of the slab by up to about 0.9 Å."}, "known_errors": ["Against 9 binding energies of H, O and small molecules on Ru, Rh and Ir, derived from measurements, the mean absolute error was 0.33 eV (29% of the mean size) in rev-vdW-DF2, 0.49 (43%) in r²SCAN+rVV10, 0.33 (29%) in optB88-vdW and 0.29 (25%) in RPBE. In rev-vdW-DF2, all of them were too strong. RPBE's error is mostly that of NH₃ and two alkanes, which it binds too weakly or not at all. In rev-vdW-DF2, 7 differences between them of over 0.2 eV (0.61 on average) were 25% off, and 100% had the right sign. So rev-vdW-DF2 missed our pass mark (0.2 eV and 25%, with differences under 50% off and 85% right in sign). Trends between faces are barely tested. No measured case had a halogen, a precursor or a large ligand, or was on Mo or a compound.", "That check is of clean faces. Among spectators only two values were checked, water's binding among O on Ru and CO's barrier to burning among O on Rh (with 0.44 of a layer, against the measured 0.5), and the mean absolute error was 0.18 eV (20% of the mean size) in rev-vdW-DF2, 0.33 (37%) in r²SCAN+rVV10, 0.18 (21%) in optB88-vdW and 0.27 (30%) in RPBE. These are too few for a pass.", "A lower arrangement may exist. A fragment that is no step's reactant has seldom had such a start.", "Of 161 random states and tops on covered faces, a search twice as long from another seed found one lower by over 0.1 eV for 29 (18%), by 1.12 eV at most, and only a higher one for 25. It found one for 1 of the 2 that had none.", "In 14 random cases with no spin in the narrower cells, VASP's r²SCAN+rVV10 gave the saddles' heights over their two ends within 0.008 eV of this program's on average (1.0% of their mean size), and 0.04 eV at worst."], "search": "The learned potential PET-MAD relaxed 112 starts, and then 96 changes to the lowest. The starts brought the free molecule down onto the layer or into a hole in it, or took its poses from the clean face, so a lower form may lie behind a barrier. Some were set aside, as one of the slab's atoms left its site (2 starts). Another learned potential relaxed the lowest again. DFT relaxed 5 of the proposed structures.", "reaction": "Si2H6(g) → Si2H6*", "its_energy_eV": {"covered": {"rev-vdW-DF2": -0.35, "r²SCAN+rVV10": -0.37, "optB88-vdW": -0.47, "RPBE": 0.33, "range": "0.80 eV, 211% of their mean size (0.12 eV without RPBE)", "signs": "differ, but only by RPBE's"}, "clean": {"rev-vdW-DF2": -0.39, "r²SCAN+rVV10": -0.38, "optB88-vdW": -0.46, "RPBE": 0.21}}, "rise_from_the_clean_face_eV": {"rev-vdW-DF2": 0.04, "r²SCAN+rVV10": 0.01, "optB88-vdW": -0.01, "RPBE": 0.12, "range": "0.13 eV, of values near zero (0.05 eV without RPBE)", "signs": "too near zero to tell"}, "in_rev-vdW-DF2": {"bonded": "it lies clear of the slab", "bonded_on_the_clean_face": "no bond to the slab", "bonds_to_the_slab_Å": "none, and the nearest contact is 3.35 Å", "own_bonds_Å": {"Si1–H2": 1.5, "Si1–H3": 1.49, "Si1–H4": 1.5, "Si1–Si5": 2.35, "Si5–H6": 1.49, "Si5–H7": 1.5, "Si5–H8": 1.5}, "bader_charge_e": 0.0, "bader_charges_e": {"Si1": 1.91, "H2": -0.65, "H3": -0.65, "H4": -0.65, "Si5": 1.97, "H6": -0.64, "H7": -0.65, "H8": -0.65}, "work_function_eV": {"the_layer_alone": 5.46, "with_it": 5.45}, "wavenumbers_cm-1": "40 42 55 83 100 130 239 370 392 419 607 618 804 884 899 907 921 924 2130 2140 2145 2147 2157 2162", "to_the_nearest_spectators_Å": ["Si5–Br(l) 3.71", "Si5–Br(l) 3.76", "Si5–Br(l) 3.93"], "structure_Å": "Si1 0.00 0.00 4.71; H2 -1.31 -0.49 4.17; H3 -0.07 -0.01 6.20; H4 1.07 -0.96 4.28; Si5 0.48 2.17 3.95; H6 -0.55 3.14 4.43; H7 0.53 2.21 2.46; H8 1.82 2.59 4.48; Br(l) -2.79 1.90 2.23; Br(l) 1.29 5.38 2.17; Br(l) 1.80 -0.33 1.23"}, "notes_on_the_results": {"doubts": ["Si2H6*, with the layer, moves an atom of the slab by about 0.92 Å, so it doesn't simply lie on the face as that was cut."]}, "run_times": ["a search for a fragment's layers with the learned potential PET-MAD (102 atoms): 2,178 s on 16 vCPUs (AMD EPYC).", "anneals by molecular dynamics, and relaxations with a learned potential, and not DFT (92 atoms): 84 s on one shared H100.", "relaxations with a learned potential, and not DFT, 2 runs (92 to 100 atoms): 1 to 2 s each on one shared H100.", "rev-vdW-DF2 relaxation of a slab in our DFT code, 9 runs (92 to 100 atoms): 58 to 296 s each on 16 vCPUs (AMD EPYC, Intel Xeon).", "rev-vdW-DF2 single point on a slab in our DFT code, with a search for lower electronic states, 4 runs (92 to 100 atoms): 41 to 309 s each on 16 vCPUs (AMD EPYC, Intel Xeon).", "a search for a fragment's poses with the learned potential PET-MAD (92 atoms): 175 s on 16 vCPUs (AMD EPYC).", "a search for a fragment's poses among spectators with the learned potential PET-MAD (100 atoms): 859 s on 16 vCPUs (AMD EPYC).", "r²SCAN+rVV10 single point on a slab in our DFT code, with a search for lower electronic states, 2 runs (92 to 100 atoms): 110 to 133 s each on 16 vCPUs (AMD EPYC).", "optB88-vdW single point on a slab in our DFT code, with a search for lower electronic states, 2 runs (92 to 100 atoms): 47 to 49 s each on 16 vCPUs (AMD EPYC).", "RPBE single point on a slab in our DFT code, with a search for lower electronic states, 2 runs (92 to 100 atoms): 52 to 111 s each on 16 vCPUs (Intel Xeon).", "rev-vdW-DF2 force constants of an adsorbate by finite differences in our DFT code, 2 runs (100 atoms): 337 to 863 s each on 16 vCPUs (AMD EPYC, Intel Xeon)."]}